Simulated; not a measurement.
{"formula": "RaSrAs6", "space_group": "Cm", "property": "relaxed structure and formation energy", "method": {"name": "r²SCAN+rVV10", "program": "dft", "known_error": "On compounds with a large volume per atom in our tests, it missed measured formation enthalpies by 0.06 eV per atom and volumes by 1.7% on average."}, "notes": ["A learned potential took the relaxation's first steps, and DFT finished it. No distortion of lower symmetry was looked for, except any that an order of spins or orbitals brings, so the crystal may be unstable against one.", "The values with spin–orbit coupling rest on a further run, with no atom moved. All the others leave it out.", "The hull is built from a list of measured and predicted phases of these elements, in the same method. Most of those were relaxed by a learned potential and then loosely by DFT, which in a few left the potential's cell as it was.", "A label such as As1 counts that element's sites, in the structure's order.", "The formation energy is relative to bcc Ra, fcc Sr (ferromagnetic in r²SCAN+rVV10, unlike the real metal; the moments lower that metal by about 8 meV per Sr atom) and grey As.", "Our list of phases has no other structure of this formula, so none was compared.", "Nearly all the compounds of Ra from which the hull is built are copies of like elements' compounds, so a missing competing phase is likelier than usual.", "Radium has no stable isotope, so this crystal is radioactive."], "caution": "Some of these results are doubtful; see the notes after them.", "structure": {"cell": {"a": 10.09, "b": 7.778, "c": 6.022, "beta": 113.04}, "sites": [["Ra", "2a", 0, 0, 0], ["Sr", "2a", 0.3271, 0, 0.6723], ["As", "2a", 0.6588, 0, 0.5385], ["As", "2a", 0.6662, 0, 0.1309], ["As", "4b", 0.0245, 0.2394, 0.5307], ["As", "4b", 0.303, 0.2301, 0.1623]], "relaxed_in": "r²SCAN+rVV10", "before_relaxation": {"source": "a guess, made by putting other elements into another crystal's structure, with its cell estimated from like compounds, by learned potentials and a fit to DFT's volumes", "space_group": "Cm", "cell": {"a": 10.202, "b": 7.833, "c": 6.107, "beta": 113.09}, "sites": [["Ra", "2a", 0, 0, 0], ["Sr", "2a", 0.3225, 0, 0.665], ["As", "2a", 0.6517, 0, 0.5288], ["As", "2a", 0.6651, 0, 0.1301], ["As", "4b", 0.0207, 0.2413, 0.5221], ["As", "4b", 0.3009, 0.234, 0.1608]]}}, "values": {"formation_energy_eV_per_atom": -0.712, "energy_above_hull_meV_per_atom": 24, "cohesive_energy_eV_per_atom": 3.46, "band_gap_eV": 0.0, "states_at_fermi_level_per_eV_per_atom": 0.06, "unenhanced_sommerfeld_coefficient_mJ_per_K2_per_mol_of_atoms": 0.13, "density_g_per_cm3": 5.83, "volume_Å3_per_atom": 27.18, "magnetic_order": "none", "formation_energy_with_spin_orbit_eV_per_atom": -0.713, "band_gap_with_spin_orbit_eV": 0.0, "states_at_fermi_level_with_spin_orbit_per_eV_per_atom": 0.06, "dimensions_of_bonding": 3, "is_polar": true, "nearest_neighbours_Å": {"As–As": 2.43, "Sr–As": 3.18, "Ra–As": 3.29}, "neighbours": {"Ra": "9 As at 3.29 to 3.62 Å [1 more As at 3.75 Å]", "Sr": "9 As at 3.18 to 3.54 Å [1 more As at 3.74 Å]", "As1": "3 As (2 at 2.43 and 1 at 2.48 Å) and 1 Ra at 3.48 Å", "As2": "3 As at 2.48 Å and 1 Sr at 3.45 Å", "As3": "2 As at 2.43 and 2.47 Å (104° apart), 2 Sr at 3.18 and 3.39 Å and 2 Ra at 3.47 and 3.62 Å", "As4": "2 As at 2.47 and 2.48 Å (106° apart), 2 Ra at 3.29 and 3.34 Å and 2 Sr at 3.48 and 3.54 Å"}, "lowest_mixture_of_other_formulas": [{"formula": "RaAs3", "space_group": "C2/m", "share_of_atoms": 0.5, "formation_energy_eV_per_atom": -0.726, "structure_is_by_analogy": true}, {"formula": "SrAs3", "space_group": "C2/m", "share_of_atoms": 0.5, "formation_energy_eV_per_atom": -0.746, "structure_is_from": "the Materials Project"}], "energy_above_that_mixture_meV_per_atom": 24}, "notes_on_the_results": {"notes": ["The states at the Fermi level are averaged over about 0.1 eV. Its bands overlap so little that this average may be what gives it most of them, so they and the Sommerfeld coefficient are only rough.", "Through its 9 As, Ra shares faces with 2 Sr, edges with 2 Ra and 4 Sr, and corners with 4 Ra. Through its 9 As, Sr shares faces with 2 Ra, edges with 4 Ra and 2 Sr, and corners with 4 Sr.", "The relaxed crystal is itself among the listed phases, one built by analogy with a form of BaSrAs₆.", "No moments survive from a start with parallel spins.", "It has no gap, as the valence and conduction bands overlap, by at least 0.12 eV.", "With spin–orbit coupling it has no gap, as the valence and conduction bands overlap by at least 0.14 eV. Without it there is none, as they overlap by at least 0.12 eV. The two overlaps come from different k-points, so a change in them needn't all be the coupling's.", "Its bands, in r²SCAN+rVV10, touch or overlap only slightly, and that functional can close a real gap."]}, "run_times": {"relaxation_and_ground_state": ["The learned potential PET-MAD, first guess at the structure, which DFT may not use (8 atoms): 9 s on 4 vCPUs (AMD EPYC).", "r²SCAN+rVV10 single point, 2 runs (8 atoms): 47 s (150 k-points, light settings) and 2.0 min (45 k-points, spin-polarised) on 4 vCPUs (Intel Xeon).", "r²SCAN+rVV10 single point, 2 runs (8 atoms): 13 s (150 k-points, spin-polarised, light settings) and 38 s (384 k-points) on 16 vCPUs.", "r²SCAN+rVV10 relaxation, 2 runs (8 atoms): 40 s (80 k-points, 6 steps) and 94 s (175 k-points, 5 steps) on 16 vCPUs.", "r²SCAN+rVV10 single point with band energies, 2 runs (8 atoms, 196 k-points): 41 s (bands at 39 k-points) and 84 s (bands at 303 k-points) on 16 vCPUs (Intel Xeon).", "r²SCAN+rVV10 single point with density of states (8 atoms, 105 k-points, 840-point k-mesh for the density of states): 58 s on 16 vCPUs (Intel Xeon).", "r²SCAN+rVV10+SOC single point with density of states (8 atoms, 105 k-points, 840-point k-mesh for the density of states): 4.5 min on 16 vCPUs (Intel Xeon).", "r²SCAN+rVV10+SOC single point with band energies (8 atoms, 105 k-points, bands at 14 k-points): 93 s on 16 vCPUs (Intel Xeon).", "Together these used 3.4 vCPU-hours."]}}